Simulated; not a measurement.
{"subject": "Segregation of Ag to the coincidence interface of Mo(110) with β-Si3N4(0001)", "series": ["Guests at the coincidence interface of Mo(110) with β-Si3N4(0001), in which the guest changes", "Ag at the interfaces of Mo (bcc), in which the other material or the faces that meet changes"], "method": "Plane-wave PAW r²SCAN, at a cutoff of 510 eV, with no spin–orbit coupling, zero-point energy or entropy. The periodic cell has 202 sites and one guest for every 1.05 nm² of the interface, 7.7 Å from its images. Its size is fixed, and its second interface, whose atoms are held, is 13.0 Å away across the Mo. The learned potential PET-MAD proposed forms at the interface from 45 starts. r²SCAN relaxed 7 of those forms, mostly the likeliest to be lowest. The perfect crystal, in a cell of 128 sites, was searched likewise. The starts had the guest both on sites and in holes, and an atom that it replaces goes to the perfect crystal. A guest beside a vacancy wasn't tried, and a large one may lie lower there. Nor was it tried on the sites of the Si3N4 or inside that, where it may lie lower. Relaxations ran to 0.015 eV/Å, looser than the program's default, on 3 k-points with a Gaussian smearing of 0.25 eV. Each energy is a single point on 24 k-points, at a smearing of 0.15 eV, with a search for lower electronic states, extrapolated to no smearing. In those the program solves a few k-points and interpolates to the rest, which isn't its default, and the search's trials take a coarser mesh. The other cells' meshes are about as dense. The other methods are such single points on r²SCAN's lowest structures, scaled to their own volume of Mo: PBEsol (480 eV, lengths × 0.9932) and RPBE (480 eV, lengths × 1.008). Neighbours are an element's atoms up to 1.25 times as far as its nearest. A segregation energy is a form's energy less that of the guest's lowest form in the perfect crystal, so a negative one means that the interface binds it. Whether the guest would dissolve or precipitate isn't tested.", "known_errors": "In our tests on 6 cases at interfaces, twice the area moved the lowest segregation energy by 0.04 eV on average (8% of the mean size, and at most 0.11 eV), and the change in the work of separation by 0.07 eV on average (8% of the mean size, and at most 0.18 eV). Harder searches on other potentials found a form over 0.05 eV lower, in the bulk or at the interface, in none of 20 random cases, and on the faces in 4 of 20. None of those tests had a compound wire or SiO2. ", "lab_check": "Too few measurements could be compared to pass or fail our segregation energies at interfaces. Against the only one, a loosely measured enthalpy at Al's interface with Al₂O₃, r²SCAN bound the guest too weakly, by 57% of the measured size.", "clean_interface": {"method": "r²SCAN", "surface_cells_of_wire_and_partner": [15, 2], "angle_between_their_shortest_lattice_vectors_deg": 19.5, "wire_strain_percent": 0, "partner_principal_strains_percent": [3.6, 1.5], "wire_thickness_A": 13.0, "partner_thickness_A": 12.1, "wire_atoms_in_a_full_layer": 15, "wire_atoms_added_at_the_interface": 0, "wires_outer_layers": [{"atoms": 15, "spacing_from_the_partners_first_layer_A": 1.93}], "pairs_across_the_interface": {"Mo-N": {"shortest_A": 2.11, "within_2.7_A": {"pairs_per_nm2": 15.2, "mean_A": 2.3}}, "Mo-Si": {"shortest_A": 2.39, "within_3.18_A": {"pairs_per_nm2": 18.0, "mean_A": 2.68}}}, "work_of_separation_J_m2": 3.3, "parted_face": "The faces keep the interface's own arrangement or number of atoms, so they aren't both perfect.", "work_of_adhesion_against_a_perfect_face_J_m2": 3.16, "work_of_parting_one_layer_within_the_wire_J_m2": 5.85, "found_by": "learned potentials' searches over translations and the number of the wire's atoms, with the lowest forms relaxed in r²SCAN. The orientation and termination were chosen, and the interface was kept sharp."}, "in_the_perfect_crystal": [{"form": "in place of Mo", "r²SCAN": {"site_without_the_guest": {"neighbours": "14 Mo at a mean 2.91 Å", "Voronoi_volume_A3": 15.6}, "guest_to_neighbours_A": {"Mo": [2.79, 2.79, 2.79, 2.79, 2.79, 2.79, 2.79, 2.79, 3.11, 3.11, 3.12, 3.12, 3.12, 3.12]}, "guest_Voronoi_volume_A3": 16.3, "largest_move_of_the_host_A": 0.06, "guest_Bader_charge_e": -0.61}}], "at_the_interface": [{"form": "in place of Mo, 0.9 Å from the plane (the roomiest site)", "such_places_per_nm2": 0.95, "r²SCAN": {"site_without_the_guest": {"neighbours": "9 Mo at a mean 2.86 Å, 1 N at a mean 2.64 Å and 4 Si at a mean 3.57 Å", "Voronoi_volume_A3": 16.9}, "guest_to_neighbours_A": {"N": [2.74, 3.28, 3.31], "Mo": [2.76, 2.78, 2.85, 2.89, 2.91, 2.93, 3.1, 3.24, 3.25, 3.32], "Si": [3.01, 3.52, 3.58]}, "guest_Voronoi_volume_A3": 18.3, "largest_move_of_the_host_A": 0.23, "guest_Bader_charge_e": -0.25, "segregation_energy_eV": -1.33}}, {"form": "in place of Mo, 1.2 Å from the plane", "such_places_per_nm2": 0.95, "r²SCAN": {"site_without_the_guest": {"neighbours": "1 Si at a mean 2.48 Å, 9 Mo at a mean 2.79 Å and 5 N at a mean 3.40 Å", "Voronoi_volume_A3": 15.3}, "guest_to_neighbours_A": {"Si": [2.38], "Mo": [2.72, 2.73, 2.74, 2.82, 2.83, 2.85, 3.03, 3.04, 3.12, 3.13], "N": [3.07, 3.2, 3.35, 3.35, 3.47]}, "guest_Voronoi_volume_A3": 16.3, "largest_move_of_the_host_A": 0.16, "guest_Bader_charge_e": -0.76, "segregation_energy_eV": -1.32}}, {"form": "in place of Mo, 0.9 Å from the plane", "such_places_per_nm2": 0.95, "r²SCAN": {"site_without_the_guest": {"neighbours": "1 N at a mean 2.41 Å, 10 Mo at a mean 2.90 Å and 1 Si at a mean 2.70 Å", "Voronoi_volume_A3": 15.9}, "guest_to_neighbours_A": {"N": [2.7, 3.23], "Si": [2.71], "Mo": [2.79, 2.81, 2.84, 2.86, 2.87, 2.88, 3.01, 3.07, 3.18, 3.32]}, "guest_Voronoi_volume_A3": 17.3, "largest_move_of_the_host_A": 0.29, "guest_Bader_charge_e": -0.34, "segregation_energy_eV": -1.06}}, {"form": "in place of Mo, 1.1 Å from the plane", "such_places_per_nm2": 0.95, "r²SCAN": {"site_without_the_guest": {"neighbours": "1 Si at a mean 2.39 Å, 1 N at a mean 2.48 Å and 10 Mo at a mean 2.86 Å", "Voronoi_volume_A3": 15.3}, "guest_to_neighbours_A": {"Si": [2.34], "Mo": [2.67, 2.74, 2.76, 2.8, 2.86, 2.89, 2.9, 3.05, 3.08, 3.25], "N": [2.8]}, "guest_Voronoi_volume_A3": 16.4, "largest_move_of_the_host_A": 0.21, "guest_Bader_charge_e": -0.7, "segregation_energy_eV": -0.89}}, {"form": "interstitial, 1.3 Å from the plane, towards the Si3N4", "such_places_per_nm2": 0.95, "r²SCAN": {"nearest_site_of_the_clean_cell_A": 2.3, "guest_to_neighbours_A": {"N": [2.43, 2.54, 2.68, 2.69, 2.98], "Si": [2.54, 2.69, 2.8, 3.11, 3.14], "Mo": [2.71, 2.96, 3.06]}, "guest_Voronoi_volume_A3": 16.3, "largest_move_of_the_host_A": 0.3, "guest_Bader_charge_e": 0.14, "segregation_energy_eV": -0.76}}, {"form": "interstitial, 1.3 Å from the plane, towards the Si3N4", "such_places_per_nm2": 0.95, "r²SCAN": {"nearest_site_of_the_clean_cell_A": 2.53, "guest_to_neighbours_A": {"N": [2.62, 2.66, 2.66, 2.67, 2.7, 2.72], "Si": [2.8, 2.83, 2.84, 2.93, 2.99, 3.01], "Mo": [2.82, 2.83, 2.91, 3.53]}, "guest_Voronoi_volume_A3": 16.2, "largest_move_of_the_host_A": 0.1, "guest_Bader_charge_e": 0.23, "segregation_energy_eV": -0.65}}, {"form": "in place of Mo, 0.8 Å from the plane (the tightest site)", "such_places_per_nm2": 0.95, "r²SCAN": {"site_without_the_guest": {"neighbours": "2 N at a mean 2.15 Å, 2 Si at a mean 2.77 Å and 9 Mo at a mean 2.90 Å", "Voronoi_volume_A3": 13.9}, "guest_to_neighbours_A": {"Si": [2.58, 3.21], "N": [2.67, 3.0], "Mo": [2.74, 2.74, 2.79, 2.79, 2.82, 2.84, 3.0, 3.02, 3.16, 3.34]}, "guest_Voronoi_volume_A3": 16.5, "largest_move_of_the_host_A": 0.78, "guest_Bader_charge_e": -0.36, "segregation_energy_eV": 0.07}}], "lowest_form": {"segregation_energy_eV": {"r²SCAN": -1.33, "PBEsol": -1.12, "RPBE": -1.28}, "agreement": "The methods agree on the sign. In r²SCAN, PBEsol and RPBE the interface binds the guest. They span 0.21 eV, or 16% of the largest."}, "cohesion": {"method": "The cell is parted between its two materials by 13 Å of vacuum, with a dipole correction, and relaxed. The change in the work of separation is the guest's energy on the faces less that in its lowest form at the interface (Rice and Wang's measure), so a positive one strengthens it and a negative one embrittles it. This is ideal brittle parting, with no plasticity, and it matters only as far as the guest gathers there. r²SCAN relaxed 8 of the potential's forms on the faces. The two materials stay joined at the cell's second interface.", "lab_check": "This sort missed its lab check, of the sign of a guest's effect on adhesion. With the guest in the lowest form that counted on either face, r²SCAN (in some cases r²SCAN+rVV10) had the right sign in 12 of 13 cases where it lowers a measured adhesion, and in 6 of 11 where it raises one (3 of 11 before we found values on oxides' faces unsound, and stopped counting them). With the guest kept on the wire's face those were 9 of 13 and 9 of 11. Most of the measurements are loose, and a bare face can be far more reactive than a real one.", "doubts": ["Some of these results are doubtful; see the notes after them."], "with_the_guest_on_the_face_of_the_wire": {"form": "added, 2.2 Å beyond the outermost plane of the face of Mo", "r²SCAN": {"guest_to_neighbours_A": {"Mo": [2.74, 2.74, 3.11, 3.11]}, "largest_move_of_the_host_A": 0.05, "guest_Bader_charge_e": -0.25, "change_in_work_function_eV": -0.27, "segregation_energy_eV": -1.92}, "change_in_work_of_separation_eV_per_guest": {"r²SCAN": -0.58, "PBEsol": -0.6, "RPBE": -0.82}}, "with_the_guest_on_the_face_of_the_other_material": {"form": "added, in the outermost plane of the face of Si3N4", "r²SCAN": {"guest_to_neighbours_A": {"N": [2.14, 2.21], "Si": [2.91, 2.95, 2.98, 3.41, 3.52]}, "largest_move_of_the_host_A": 0.57, "guest_Bader_charge_e": 0.49, "change_in_work_function_eV": 0.05}}, "notes_on_the_results": {"doubts": ["So its faces are metastable, and the value of a guest that disturbs them is unsure by up to about 0.9 eV.", "The bare Si3N4 is rough and soft. "]}}, "structure": {"about": "The lowest form at the interface, relaxed in r²SCAN, in Å, from the guest outwards. The interface is normal to z.", "cell": [[0.0, 7.718, 0.0], [-13.643, 0.0, 0.0], [-1.589, -1.195, 25.086]], "atoms": "Ag 0.00 0.00 0.00; N 2.07 -0.10 1.78; Mo -2.74 -0.01 -0.34; Mo 2.76 -0.22 -0.17; Mo -1.05 2.63 -0.33; Mo 0.84 1.23 -2.48; Mo 0.85 -2.77 -0.20; Mo -0.98 -1.37 -2.40; Si 0.10 2.42 1.78; Mo 1.77 2.53 -0.35; Mo -1.91 -2.62 -0.22; Mo 1.73 -1.34 -2.40; N -0.32 -1.16 3.05; N -2.64 0.00 1.99; Mo -1.88 1.23 -2.44; Si -1.41 0.20 3.22; Si 1.44 -0.95 3.14; N -0.43 1.64 3.23; N 1.84 2.63 1.89; Si 3.05 1.33 1.82; N -0.55 -3.60 1.57; Si -3.29 -1.65 1.80; Si -1.02 -2.78 3.07; Si -3.95 1.11 1.70; Mo 3.61 -2.62 -0.28; Mo 3.57 1.21 -2.42; Mo -3.69 2.55 -0.24; Mo -0.09 3.82 -2.46; Si 2.47 -3.44 1.82; Mo -3.74 -1.31 -2.41; N 2.09 -2.56 3.25; Mo -0.08 -0.05 -4.66; N -2.76 -2.53 3.19; N 1.92 -0.12 4.61; Mo 4.52 2.61 -0.15; Mo 2.67 3.80 -2.45; N -2.41 0.28 4.66; Si 0.16 2.50 4.64; Mo 4.46 -1.33 -2.49; Mo 5.33 0.01 -0.13; N 4.04 1.29 3.24; Mo 2.65 -0.06 -4.67; Mo -4.66 1.27 -2.38; Mo -2.85 3.87 -2.43; Mo -1.00 2.53 -4.67; N -4.99 -1.36 1.58; Mo 0.84 -2.63 -4.66; Mo -2.81 -0.04 -4.64; Mo -4.75 -2.75 -0.05; Mo -5.48 0.00 -0.12; Mo 1.74 2.52 -4.66; Mo -1.90 -2.61 -4.66; Si 2.99 1.28 4.64; N 1.92 2.69 4.63; N -4.66 1.43 3.22; N -0.57 -3.62 4.55; N 4.21 -3.69 1.68; N -0.37 -1.14 6.02; N -4.98 3.38 1.36; Si -4.17 0.47 4.60; Si -1.41 0.28 6.08; Si 1.40 -0.95 6.04; N -0.35 1.69 6.09; Si 2.63 -3.42 4.65; Mo 3.57 -2.62 -4.65; Mo -3.71 2.53 -4.65; Si -3.84 -2.55 4.55; N 6.35 0.17 1.72; Si 5.79 1.09 3.09; Si -1.09 -2.75 5.98; N -4.90 -1.13 4.50; Mo 6.25 -2.58 -0.42; Mo 6.26 1.22 -2.35; Si -5.46 2.97 3.03; Mo 4.48 2.52 -4.64; N 2.15 -2.55 6.08; Mo -6.43 2.62 -0.02; Mo -6.44 -1.32 -2.40; Mo 5.37 3.75 -2.47; Mo 0.83 1.23 -6.88; Mo -4.63 -2.60 -4.65; Mo -0.99 -1.35 -6.88; Si -6.74 -1.49 1.72; Si 5.31 -3.62 3.06; Mo 5.40 -0.04 -4.64; N -2.86 -2.60 6.00; Mo -5.55 3.79 -2.42; Mo -5.53 -0.03 -4.63; Mo 1.75 -1.35 -6.89; Mo -1.89 1.23 -6.89; N 4.39 -3.59 4.57; N 3.98 1.27 6.08; N 6.40 -2.24 3.20; N 6.43 2.73 2.94; N 1.92 -0.11 7.48; N -4.67 1.32 6.04; N 6.26 0.27 4.57; N -4.94 -3.92 4.50; Mo 3.56 1.24 -6.86; Mo -0.07 3.80 -6.88; N -2.42 0.33 7.50; Mo -3.71 -1.32 -6.88; Si 0.17 2.55 7.51; Si 2.98 1.30 7.52; Si -6.67 -1.34 4.58; N 1.93 2.72 7.55; Mo 6.30 -2.61 -4.66; N -0.59 -3.58 7.43; Mo 4.49 -1.34 -6.87; Mo 2.65 3.81 -6.90; Mo -6.43 2.53 -4.65; Mo -2.81 3.82 -6.90; Mo -4.62 1.25 -6.87; Si 5.74 1.11 6.01; Si -5.43 2.92 5.96; Si -4.19 0.47 7.50; Si 2.65 -3.38 7.52; Si -3.85 -2.57 7.44; Si 5.41 -3.58 6.00; N -4.90 -1.15 7.46; N -0.37 -1.08 8.94; Si -1.42 0.34 8.93; Si 1.41 -0.93 8.93; Mo -0.07 -0.11 -9.09; N -0.35 1.74 8.97; Si -1.09 -2.69 8.85; N 4.42 -3.55 7.45; Mo 6.29 1.24 -6.87; Mo 2.69 -0.09 -9.03; Mo -0.98 2.50 -9.14; Mo 5.39 3.82 -6.89; N 2.15 -2.53 8.95; Mo -2.81 -0.04 -9.18; Mo 1.76 2.53 -9.10; Mo -5.53 3.82 -6.87; Mo 0.85 -2.66 -9.20; N -7.17 -2.17 6.03; Mo -1.90 -2.62 -9.08; N -2.85 -2.57 8.86; N 6.23 0.25 7.45; N -7.19 2.72 5.96; N -4.91 -3.98 7.42; N 3.98 1.30 8.96; Mo 7.22 -1.32 -6.87; Si -6.66 -1.34 7.48; Mo -3.71 2.52 -9.11; Mo 3.59 -2.62 -9.17; N -4.70 1.29 8.95; Mo 4.51 2.59 -9.06; N 1.95 -0.05 10.32; Mo -4.61 -2.57 -9.12; Mo 5.41 -0.05 -9.05; N -2.45 0.39 10.34; Si 5.74 1.09 8.89; Mo -5.52 0.00 -9.10; Si 0.16 2.61 10.41; Si -5.43 2.89 8.87; N -0.52 -3.51 10.25; Si 3.02 1.32 10.45; Si 5.41 -3.59 8.89; N 1.93 2.73 10.55; Mo 0.78 1.03 -11.11; Si 2.61 -3.37 10.43; Si -4.22 0.46 10.44; Si -3.82 -2.56 10.34; Mo 6.30 -2.58 -9.10; Mo -1.12 -1.44 -11.38; N -4.89 -1.17 10.44; Mo -1.88 1.31 -11.36; Mo 1.87 -1.32 -11.38; N -7.15 -2.20 8.91; Mo 3.58 1.25 -11.05; N 4.37 -3.56 10.31; N -7.19 2.71 8.90; N -0.32 -0.99 11.82; Si -1.48 0.48 11.76; Mo 7.19 2.54 -9.10; Si 1.47 -0.80 11.81; Mo -0.03 3.83 -11.36; Si -1.04 -2.64 11.65; N -0.48 1.91 11.86; N -4.85 -3.99 10.29; Mo -3.78 -1.36 -11.39; Mo -2.73 3.77 -11.24; N -2.74 -2.49 11.65; N 2.01 -2.48 11.80; Mo 2.59 3.58 -11.48; Mo -4.60 1.35 -11.38; Mo 4.58 -1.37 -11.41; Si -6.65 -1.40 10.40; N 4.10 1.33 11.84; N -7.39 0.18 10.29; N -4.74 1.23 11.96; Mo 6.26 1.31 -11.29; Mo -5.59 3.87 -11.18; Si 5.84 1.04 11.73; Mo 5.33 3.79 -11.40; Si -5.42 2.95 11.73; Si 5.39 -3.67 11.72; Mo 7.21 -1.11 -11.31; N -7.15 2.67 11.65; N -7.08 -2.35 11.79"}, "run_times": ["relaxations with the learned potential PET-MAD, which propose the guest's sites, 3 runs (128 to 202 atoms): 97 to 379 s each on 16 vCPUs (AMD EPYC).", "r²SCAN relaxation, 14 runs (128 to 203 atoms): 151 to 873 s each on 8 vCPUs (AMD EPYC, AMD EPYC 9755, Intel Xeon).", "r²SCAN single point, with a search for lower electronic states, in the DFT code, 2 runs (128 to 202 atoms): 35 to 65 s each on one H200.", "r²SCAN single point, with a search for lower electronic states, in the DFT code, 8 runs (128 to 203 atoms): 485 to 1,742 s each on 16 vCPUs (AMD EPYC, Intel Xeon).", "PBEsol stresses of the perfect crystal, for its lattice, in the DFT code (1 atoms): 5 s on 16 vCPUs (AMD EPYC).", "PBEsol single point, with a search for lower electronic states, in the DFT code, 2 runs (128 atoms): 269 to 302 s each on 16 vCPUs (AMD EPYC, Intel Xeon).", "RPBE stresses of the perfect crystal, for its lattice, in the DFT code (1 atoms): 4 s on 16 vCPUs (AMD EPYC).", "RPBE single point, with a search for lower electronic states, in the DFT code, 2 runs (128 atoms): 164 to 910 s each on 16 vCPUs (AMD EPYC, Intel Xeon).", "r²SCAN single point, with a search for lower electronic states, in the DFT code, 4 runs (202 to 203 atoms): 48 to 77 s each on one H100.", "PBEsol single point, with a search for lower electronic states, in the DFT code, 6 runs (202 to 203 atoms): 24 to 49 s each on one H100.", "RPBE single point, with a search for lower electronic states, in the DFT code, 4 runs (202 to 203 atoms): 34 to 45 s each on one H100.", "RPBE single point, with a search for lower electronic states, in the DFT code, 2 runs (202 atoms): 27 to 33 s each on one H200.", "r²SCAN relaxation (202 atoms): 18 s on one H200.", "r²SCAN relaxation, 4 runs (202 to 203 atoms): 292 to 1,819 s each on 16 vCPUs (AMD EPYC, Intel Xeon).", "r²SCAN relaxation, 7 runs (202 to 203 atoms): 16 to 32 s each on one H100."]}